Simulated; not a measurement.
{"formula": "Cu2InGaS4", "space_group": "I-4", "property": "point defect", "of": {"defect": "Pr on In's site"}, "method": {"name": "r²SCAN supercell at one k-point, searched from several starting structures in PBEsol, corrected for its size, and set against HSE06's band edges, with the 4f electrons of Pr held in the core, as many as Pr³⁺ has", "program": "VASP 6.6.1, with our DFT code for the band edges and the permittivity, and pydefect 0.10.1 for the correction", "known_error": "This sort of defect wasn't checked systematically, but donors' levels deeper than 0.1 eV were 0.4 eV from measured ones on average, and anion vacancies' 0.6 eV; any level at which the 4f shell of Pr gains or loses an electron is missing, and so is any charge that needs one; formation energies were 0.5 eV off for Schottky and Frenkel pairs, nearly all in halides, and a like calculation of neutral oxygen vacancies was 0.8 eV off."}, "notes": ["Charges from +2 to −2 were calculated, in a supercell of 48 atoms whose images lie 10.1 Å apart. There, at one mean-value k-point, away from Γ, VASP relaxed 14 defect structures with PBEsol, and then, with r²SCAN, the best at each charge that the defect held. A relaxation stops, often at its first step in the second functional, once it is predicted to gain under 4 meV more in the first or 8 meV in the second, and that gain is counted. One that runs out of steps may have up to 50 meV left. The size correction (after Kumagai and Oba) uses a static permittivity of 10.3 to 10.9 by axis.", "The 4f electrons of Pr are held in the core, so any band edge, level or trapping that they would bring is left out.", "An electron that might trap itself beside it wasn't sought. Only the nearest neighbours are listed, so longer bonds may be left out.", "The remaining notes are on the crystal's structure and ground state.", "r²SCAN puts Cu's and Ag's filled d levels too high, so such a compound's gap is typically 0.6 to 1.1 eV too narrow, and can close."], "caution": "Some of these results are doubtful; see the notes after them.", "structure": {"cell": {"a": 5.416, "c": 10.839}, "sites": [["Cu", "2a", 0, 0, 0], ["Cu", "2c", 0, 0.5, 0.25], ["In", "2b", 0, 0, 0.5], ["Ga", "2d", 0, 0.5, 0.75], ["S", "8g", 0.2342, 0.2363, 0.8685]], "relaxed_in": "r²SCAN", "starting_structure": "a calculated one from the Open Quantum Materials Database"}, "values": {"host_band_gap_eV": 1.67, "stable_charges": [0], "transition_levels": [], "formation_energy_with_fermi_level_at_valence_band_top_eV": {"0": 1.26, "-1": 3.86}, "formation_energy_with_fermi_level_in_mid_gap_eV": 1.26, "growth_for_these_energies": {"favours_the_defect": "most", "chemical_potentials_from_elements_at_0_K_eV": {"Pr": -4.78, "In": -0.94}, "in_equilibrium_with": ["solid CuGaS₂ from the Materials Project", "solid PrCuS₂ from the Materials Project"]}}, "ground_state": {"method": "r²SCAN", "program": "our DFT code", "energy_above_hull_meV_per_atom": 4, "magnetic_order": "none"}, "notes_on_the_results": {"notes": ["Aligned by the mean electrostatic potential, HSE06's valence-band top lies 0.71 eV below r²SCAN's, and its conduction-band bottom 0.15 eV above r²SCAN's, whose gap is 0.81 eV with the supercell's settings. Unless it is said below, a deep level stays put while those edges move, so its depth changes by that edge's shift.", "The defect is neutral at every Fermi level, with no level in the gap.", "At a charge of 0, it has 4 S at 2.69 Å, where In had 4 S at 2.48 Å.", "These energies put the crystal 4 meV per atom above its competing phases of other formulas, which is within the functional's error, so it is taken as level with them, which narrows the chemical potentials' range or fixes them.", "With the Fermi level at the valence-band top, the formation energy is 5.96 eV at a charge of −2. By these runs that charge is never stable, and in a larger cell the defect may not keep it."]}, "run_times": {"this_property": ["Our DFT code, r²SCAN single point (8 atoms, 75 k-points): 11 s on 4 vCPUs (AMD EPYC).", "Our DFT code, HSE06 single point (8 atoms, 5×5×5 k-mesh): 37 s on 16 vCPUs (AMD EPYC).", "Our DFT code, r²SCAN single point with band energies (8 atoms, 128 k-points, bands at 4 k-points): 14 s on 4 vCPUs (AMD EPYC).", "Our DFT code, r²SCAN DFPT Γ-point phonons, permittivity and Born charges with their ground state (8 atoms, 245 k-points, further k-points of its own for the field's response): 67 s on 16 vCPUs (AMD EPYC).", "pydefect, finite-size charge corrections, 14 runs: 2 to 3 s each on 4 vCPUs (AMD EPYC), summing to 40 s.", "Its runs, timed or not, include those on the perfect crystal, and any on an element, but not those behind its hull of competing phases."]}}